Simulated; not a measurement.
{"formula": "Sc6TiS8", "space_group": "Fm-3m", "property": "band gap", "method": {"name": "HSE06, without phonons or spin–orbit coupling", "program": "dft", "known_error": "In our tests HSE06 left no gap in two magnets that are measured to have one of about 1 eV or more."}, "notes": ["The calculation keeps the crystal's symmetry, so it could miss a gap that needs orbitals or charges to order, or atoms to pair.", "The remaining notes are on the crystal's structure and ground state.", "Without a U, r²SCAN can turn an insulating sulfide or selenide with moments into a metal, as r²SCAN did GaV₄S₈ in our tests, though most such metals had no gap in HSE06 either.", "r²SCAN can give a metal moments that are too large, or that the real one lacks, and can choose the wrong order."], "structure": {"cell": {"a": 10.346}, "sites": [["Sc", "24d", 0, 0.25, 0.25], ["Ti", "4a", 0, 0, 0], ["S", "8c", 0.25, 0.25, 0.25], ["S", "24e", 0.2478, 0, 0]], "relaxed_in": "r²SCAN", "starting_structure": "a calculated one from the Alexandria database"}, "values": {"band_gap_eV": 0.0}, "ground_state": {"method": "r²SCAN", "program": "dft", "energy_above_hull_meV_per_atom": 22, "band_gap_eV": 0.0, "magnetic_order": "antiferromagnetic"}, "run_times": {"this_property": ["HSE06 single point with band energies, 2 runs (30 atoms, 32 k-points, bands at 4 k-points, spin-polarised): 85 to 99 s each on 32 vCPUs (AMD EPYC).", "PBEsol+U single point, 3 runs (30 atoms, 4 k-points, spin-polarised): 19 to 34 s each on 4 vCPUs (AMD EPYC), summing to 85 s.", "PBEsol+U search for the lowest filling of the orbitals (30 atoms, 4 k-points, spin-polarised, light settings): 2.0 min on 4 vCPUs (AMD EPYC).", "PBEsol+U single point (30 atoms, 4 k-points, spin-polarised): 16 s on 4 vCPUs (AMD EPYC).", "Together these used 1.9 vCPU-hours."]}}